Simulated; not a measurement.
{"formula": "MgIn2S4", "space_group": "Imma", "property": "relaxed structure and ground state", "method": {"name": "PBE", "program": "VASP 6.6.1", "in_general": "The crystal is relaxed with density functional theory in VASP, a plane-wave PAW code, using PBE, a GGA functional, with spin. DFT starts from a learned potential's guess (PET-MAD or PET-OMat) where that lies near the starting structure, and from the starting structure too where the guess goes far. A few collinear magnetic orders are tried wherever a moment survives, and the relaxation keeps the starting symmetry unless such an order lowers it. All this is at 0 K, for perfectly ordered crystals, without zero-point energy, spin–orbit coupling, a Hubbard U or long-range dispersion forces. VASP gives the energies, forces and stresses, and our own optimiser moves the atoms and the cell, with the stress corrected for the finite cutoff.", "caveats": ["The real crystal is a cubic spinel that is mostly inverse, with Mg and In mixed on the octahedral sites. This is an ordered model of the wholly inverse one, in Imma, whose a and b axes lie at 45° to the cube's."]}, "structure": {"cell": {"a": 7.722, "b": 7.65, "c": 10.82}, "sites": [["Mg", "4a", 0, 0, 0], ["In", "4c", 0.25, 0.25, 0.25], ["In", "4e", 0, 0.25, 0.6152], ["S", "8h", 0, 0.0122, 0.241], ["S", "8i", 0.2272, 0.25, 0.0083]], "relaxed_in": "PBE", "starting_structure": "a guess, made by putting its elements into the structure of NiFe2O4 from the Materials Project", "before_relaxation": {"space_group": "Imma", "cell": {"a": 7.584, "b": 7.587, "c": 10.657}, "sites": [["Mg", "4a", 0, 0, 0], ["In", "4c", 0.25, 0.25, 0.25], ["In", "4e", 0, 0.25, 0.6225], ["S", "8h", 0, 0.0135, 0.2477], ["S", "8i", 0.2404, 0.25, 0.0084]]}}, "values": {"volume_Å3_per_atom": 22.83, "density_g_per_cm3": 3.97, "formation_energy_eV_per_atom": -0.82, "band_gap_eV": 0.89, "least_direct_gap_eV": 0.89, "magnetic_order": "none"}, "notes_on_the_results": {"notes": ["Relaxed MgIn₂S₄: space group Imma, 14 atoms in the primitive cell, 22.83 Å³ per atom, 3.97 g/cm³", "Neighbours: Mg has 6 S (4 at 2.60 and 2 at 2.61 Å) [MgS₆ octahedron, angles 85 to 95°]. In1 has 6 S (2 at 2.62 and 4 at 2.65 Å) [InS₆ octahedron, angles 85 to 95°]. In2 has 4 S (2 at 2.50 and 2 at 2.54 Å) [InS₄ tetrahedron, angles 104 to 115°]. S1 has 3 In (1 at 2.54 and 2 at 2.65 Å) and 1 Mg at 2.61 Å. S2 has 2 In at 2.50 and 2.62 Å and 2 Mg at 2.60 Å. The shortest Mg–Mg distance is 3.83 Å, Mg–In 3.83 Å and In–In 3.86 Å.", "Formation energy: −0.820 eV per atom, from hcp Mg (space group P6_3/mmc), tetragonal In (space group I4/mmm) and orthorhombic S₈ (space group Fddd).", "Magnetism: no moments survive from a start with parallel spins.", "Band gap (PBE): 0.89 eV, direct, at Γ."]}, "run_times": {"this_calculation": ["The learned potential PET-MAD, first guess at the structure, which DFT may not use (14 atoms): 12 s on 4 vCPUs (Intel Xeon).", "VASP, PBE single point, 2 runs (14 atoms): 76 s (16 k-points, spin-polarised, light settings) and 2.4 min (72 k-points) on 16 vCPUs.", "The learned potential PET-OMat, finite-difference Hessian to precondition DFT's relaxation, 2 runs (14 atoms): 7 to 9 s each on 4 vCPUs (AMD EPYC).", "VASP, PBE relaxation, 2 runs (14 atoms, 2 steps): 79 s (3×3×3 k-mesh) and 83 s (16 k-points) on 16 vCPUs.", "VASP, PBE single point with band energies (14 atoms, 72 k-points, bands at 125 k-points): 8.0 min on 16 vCPUs (AMD EPYC).", "Together these used 3.9 vCPU-hours."]}}